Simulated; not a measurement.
{"formula": "CaCo3As2", "space_group": "C2/m", "property": "Bader charges", "method": {"name": "r²SCAN, with Bader's analysis of the density", "program": "our DFT code", "known_error": "In our tests on over 100 crystals, our DFT code's and VASP's mean charges of an element differed by 0.01 e in the median, and by about 0.3 e at most, in perchlorates, where our DFT code's match a calculation with all the electrons."}, "notes": ["Sites are numbered by element in the order of the structure's list, and are given only where an element's atoms differ by 0.05 e or more.", "A Bader charge is not an oxidation state: in a salt it's usually smaller, and in an alloy it also counts how the atoms share the space.", "Our own script averages the atoms' charges, and gives any maximum of the density on a bond between two like atoms of a non-metal or metalloid to those atoms.", "Electrons between the atoms, as in an electride, count as an atom's unless the density has a maximum there.", "The remaining notes are on the crystal's structure and ground state.", "r²SCAN puts the magnetic metals Cr, Fe and Co too low in energy beside many of their compounds, so one that has been made can seem unstable, most of all where that element is among its competing phases.", "r²SCAN can give a metal moments that are too large, or that the real one lacks, and can choose the wrong order."], "caution": "The crystal's structure or ground state is in some doubt; see the notes after the results.", "structure": {"cell": {"a": 14.746, "b": 3.86, "c": 7.273, "beta": 115.32}, "sites": [["Ca", "4i", 0.1464, 0, 0.0619], ["Co", "4i", 0.0429, 0, 0.392], ["Co", "4i", 0.3034, 0, 0.5367], ["Co", "4i", 0.4142, 0, 0.3577], ["As", "4i", 0.1904, 0, 0.6969], ["As", "4i", 0.4759, 0, 0.7988]], "relaxed_in": "r²SCAN", "starting_structure": "a calculated one from the Alexandria database"}, "values": {"mean_charges_e": {"Ca": 1.4, "Co": 0.11, "As": -0.86}, "charges_of_unlike_sites_e": {"Co1": 0.12, "Co2": 0.13, "Co3": 0.07, "As1": -0.89, "As2": -0.83}, "mean_basin_volumes_Å3": {"Ca": 13.4, "Co": 12.2, "As": 21.8}}, "ground_state": {"method": "r²SCAN", "program": "our DFT code", "energy_above_hull_meV_per_atom": 82, "magnetic_order": "ferromagnetic", "kind_of_order_is_decided_in_this_method": false}, "notes_on_the_results": {"notes": ["The remaining notes are on the crystal's structure and ground state.", "The magnetic order is undecided, since the lowest states are too close to rank with confidence."]}, "run_times": {"this_property": ["Our DFT code, r²SCAN single point with Bader charges (12 atoms, 640 k-points, spin-polarised): 76 s on 16 vCPUs (AMD EPYC)."]}}